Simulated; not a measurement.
{"formula": "AgVO2(SeO3)", "space_group": "Pbcm", "property": "Raman spectrum", "method": {"name": "harmonic modes at Γ, from force constants, Born charges and Raman tensors by perturbation theory in r²SCAN, with Placzek's formula for a powder's areas at 532 nm and 300 K, off resonance", "program": "The DFT code, with our own scripts for the modes, their symmetries and their areas", "known_error": "In our tests on 40 insulators, half of 110 measured Raman lines were met within 1.4%, and nine in ten within 7%; none of those crystals had an imaginary mode at Γ."}, "notes": ["Strongest means of largest area. Widths aren't calculated, and a narrow line may stand taller.", "A mode whose frequency is imaginary or zero has no Raman strength.", "Only a few kinds of bond are examined in naming a mode's motion, so it may also stretch others.", "A negative frequency is an imaginary one.", "Wavevectors q are in the reciprocal axes of the conventional cell.", "The remaining notes are on the crystal's structure and ground state.", "r²SCAN puts Cu's and Ag's filled d levels too high, so such a compound's gap is typically 0.8 to 1.5 eV too narrow, and can close."], "caution": "Some of these results are doubtful; see the notes after them.", "structure": {"cell": {"a": 4.145, "b": 20.187, "c": 5.22}, "sites": [["Ag", "4d", 0.1274, 0.0171, 0.25], ["V", "4d", 0.0517, 0.6927, 0.25], ["Se", "4d", 0.3077, 0.3791, 0.25], ["O", "4c", 0.0403, 0.25, 0], ["O", "4d", 0.3882, 0.4607, 0.25], ["O", "4d", 0.4358, 0.6876, 0.25], ["O", "8e", 0.0384, 0.1196, 0.0046]], "relaxed_in": "r²SCAN", "starting_structure": "a calculated one from the Materials Project"}, "values": {"lines_allowed_by_symmetry": 48, "strongest_line_cm-1": null, "strongest_line_percent_of_area": null, "strongest_line_efficiency_1e-9_per_cm_per_sr": null, "total_efficiency_1e-9_per_cm_per_sr": null, "lines": [{"frequency_cm-1": -186, "symmetry": "B2g", "area_percent_of_strongest": null, "kinetic_energy_and_motion": "O 66%, V 34%; stretches V–O"}, {"frequency_cm-1": 30, "symmetry": "Ag", "area_percent_of_strongest": null, "kinetic_energy_and_motion": "Se 29%, O 28%, Ag 23%"}, {"frequency_cm-1": 38, "symmetry": "B2g", "area_percent_of_strongest": null, "kinetic_energy_and_motion": "O 55%, V 33%"}, {"frequency_cm-1": 53, "symmetry": "B2g", "area_percent_of_strongest": null, "kinetic_energy_and_motion": "O 63%, Se 23%"}, {"frequency_cm-1": 54, "symmetry": "B1g", "area_percent_of_strongest": null, "kinetic_energy_and_motion": "Ag 66%, Se 19%"}, {"frequency_cm-1": 75, "symmetry": "Ag", "area_percent_of_strongest": null, "kinetic_energy_and_motion": "Ag 66%, O 16%"}, {"frequency_cm-1": 77, "symmetry": "B1g", "area_percent_of_strongest": null, "kinetic_energy_and_motion": "Ag 41%, O 27%, V 23%"}, {"frequency_cm-1": 87, "symmetry": "B3g", "area_percent_of_strongest": null, "kinetic_energy_and_motion": "Ag 50%, Se 24%, O 24%"}, {"frequency_cm-1": 94, "symmetry": "B1g", "area_percent_of_strongest": null, "kinetic_energy_and_motion": "Se 43%, Ag 27%, O 21%"}, {"frequency_cm-1": 95, "symmetry": "Ag", "area_percent_of_strongest": null, "kinetic_energy_and_motion": "Ag 98%"}, {"frequency_cm-1": 107, "symmetry": "B1g", "area_percent_of_strongest": null, "kinetic_energy_and_motion": "Ag 55%, O 18%"}, {"frequency_cm-1": 110, "symmetry": "B2g", "area_percent_of_strongest": null, "kinetic_energy_and_motion": "Ag 81%, O 17%"}, {"frequency_cm-1": 122, "symmetry": "B3g", "area_percent_of_strongest": null, "kinetic_energy_and_motion": "Ag 48%, O 32%, Se 16%"}, {"frequency_cm-1": 134, "symmetry": "B3g", "area_percent_of_strongest": null, "kinetic_energy_and_motion": "O 91%"}, {"frequency_cm-1": 136, "symmetry": "Ag", "area_percent_of_strongest": null, "kinetic_energy_and_motion": "Se 59%, O 34%"}, {"frequency_cm-1": 147, "symmetry": "Ag", "area_percent_of_strongest": null, "kinetic_energy_and_motion": "O 46%, Se 37%"}, {"frequency_cm-1": 151, "symmetry": "B1g", "area_percent_of_strongest": null, "kinetic_energy_and_motion": "Se 44%, O 36%"}, {"frequency_cm-1": 153, "symmetry": "B2g", "area_percent_of_strongest": null, "kinetic_energy_and_motion": "O 54%, Se 29%"}, {"frequency_cm-1": 188, "symmetry": "B3g", "area_percent_of_strongest": null, "kinetic_energy_and_motion": "O 75%, Se 21%"}, {"frequency_cm-1": 206, "symmetry": "B2g", "area_percent_of_strongest": null, "kinetic_energy_and_motion": "O 93%"}, {"frequency_cm-1": 219, "symmetry": "B3g", "area_percent_of_strongest": null, "kinetic_energy_and_motion": "O 91%"}, {"frequency_cm-1": 227, "symmetry": "Ag", "area_percent_of_strongest": null, "kinetic_energy_and_motion": "O 61%, V 27%"}, {"frequency_cm-1": 255, "symmetry": "B1g", "area_percent_of_strongest": null, "kinetic_energy_and_motion": "V 57%, O 26%, Se 17%"}, {"frequency_cm-1": 263, "symmetry": "B1g", "area_percent_of_strongest": null, "kinetic_energy_and_motion": "O 98%"}, {"frequency_cm-1": 279, "symmetry": "B2g", "area_percent_of_strongest": null, "kinetic_energy_and_motion": "O 89%"}, {"frequency_cm-1": 290, "symmetry": "Ag", "area_percent_of_strongest": null, "kinetic_energy_and_motion": "O 91%"}, {"frequency_cm-1": 334, "symmetry": "B3g", "area_percent_of_strongest": null, "kinetic_energy_and_motion": "O 100%"}, {"frequency_cm-1": 342, "symmetry": "B1g", "area_percent_of_strongest": null, "kinetic_energy_and_motion": "O 87%"}, {"frequency_cm-1": 356, "symmetry": "Ag", "area_percent_of_strongest": null, "kinetic_energy_and_motion": "O 88%"}, {"frequency_cm-1": 362, "symmetry": "B1g", "area_percent_of_strongest": null, "kinetic_energy_and_motion": "O 74%, V 17%"}, {"frequency_cm-1": 391, "symmetry": "Ag", "area_percent_of_strongest": null, "kinetic_energy_and_motion": "O 69%, V 29%"}, {"frequency_cm-1": 399, "symmetry": "B2g", "area_percent_of_strongest": null, "kinetic_energy_and_motion": "O 82%"}, {"frequency_cm-1": 437, "symmetry": "B3g", "area_percent_of_strongest": null, "kinetic_energy_and_motion": "O 76%, V 17%"}, {"frequency_cm-1": 445, "symmetry": "Ag", "area_percent_of_strongest": null, "kinetic_energy_and_motion": "O 51%, V 43%"}, {"frequency_cm-1": 447, "symmetry": "B1g", "area_percent_of_strongest": null, "kinetic_energy_and_motion": "O 80%, V 19%"}, {"frequency_cm-1": 459, "symmetry": "B3g", "area_percent_of_strongest": null, "kinetic_energy_and_motion": "V 62%, O 37%"}, {"frequency_cm-1": 517, "symmetry": "B2g", "area_percent_of_strongest": null, "kinetic_energy_and_motion": "O 100%; stretches V–O"}, {"frequency_cm-1": 543, "symmetry": "B1g", "area_percent_of_strongest": null, "kinetic_energy_and_motion": "O 81%"}, {"frequency_cm-1": 561, "symmetry": "Ag", "area_percent_of_strongest": null, "kinetic_energy_and_motion": "O 61%, V 29%"}, {"frequency_cm-1": 600, "symmetry": "B2g", "area_percent_of_strongest": null, "kinetic_energy_and_motion": "O 82%, Se 17%; stretches Se–O"}, {"frequency_cm-1": 606, "symmetry": "B3g", "area_percent_of_strongest": null, "kinetic_energy_and_motion": "O 75%, Se 16%; stretches Se–O"}, {"frequency_cm-1": 757, "symmetry": "B1g", "area_percent_of_strongest": null, "kinetic_energy_and_motion": "O 86%; stretches Se–O"}, {"frequency_cm-1": 757, "symmetry": "Ag", "area_percent_of_strongest": null, "kinetic_energy_and_motion": "O 86%; stretches Se–O"}, {"frequency_cm-1": 826, "symmetry": "Ag", "area_percent_of_strongest": null, "kinetic_energy_and_motion": "O 90%; stretches Se–O"}, {"frequency_cm-1": 826, "symmetry": "B1g", "area_percent_of_strongest": null, "kinetic_energy_and_motion": "O 89%; stretches Se–O"}, {"frequency_cm-1": 949, "symmetry": "B1g", "area_percent_of_strongest": null, "kinetic_energy_and_motion": "O 79%, V 21%; stretches V–O"}, {"frequency_cm-1": 968, "symmetry": "Ag", "area_percent_of_strongest": null, "kinetic_energy_and_motion": "O 77%, V 22%; stretches V–O"}, {"frequency_cm-1": 971, "symmetry": "B1g", "area_percent_of_strongest": null, "kinetic_energy_and_motion": "O 87%; stretches V–O"}], "optical_modes_by_where_symmetry_allows_them": {"Raman": "14Ag + 15B1g + 10B2g + 9B3g", "infrared": "9B1u + 14B2u + 13B3u", "neither Raman nor infrared": "9Au"}, "mean_electronic_permittivity": 5.33}, "ground_state": {"method": "r²SCAN", "program": "dft", "energy_above_hull_meV_per_atom": 0, "magnetic_order": "none"}, "notes_on_the_results": {"notes": ["Its lines under 50 cm⁻¹ aren't counted among the strongest, in the shares or in the efficiencies. They lie close to the laser's own line, and their areas go nearly as the inverse square of an unsure frequency. As calculated, and in percent of the strongest line above 50 cm⁻¹, those areas are 5 at 30 and 6 at 38 cm⁻¹.", "By the unsettled areas, the line of largest area above 50 cm⁻¹, at 757 cm⁻¹ and of symmetry Ag, has an efficiency of 3354 × 10⁻⁹ per cm and steradian, and 26% of the area of all the lines above 50 cm⁻¹. Together, they have 13014 × 10⁻⁹ per cm and steradian.", "No strongest line or area counts as a value, since the structure is unstable as calculated.", "In the vibration at 757 cm⁻¹, with the largest move of an atom taken as 0.1 Å, the first-order changes of length include −0.10 to +0.11 Å for Se–O (1.68 to 1.74 Å long) and −0.05 to +0.01 Å for Ag–O (2.31 to 2.46 Å long, and changing most at 2.31).", "For the three strongest lines above 50 cm⁻¹ by the unsettled areas, the sites with at least 15% of the kinetic energy are: O4 (63%) and O2 (23%) in the Ag line at 757 cm⁻¹; O3 (77%) and V (22%) in the Ag line at 968 cm⁻¹; O2 (61%) and O4 (28%) in the Ag line at 826 cm⁻¹. An element's sites are numbered in the structure's order.", "With a least direct gap of only 0.76 eV in r²SCAN, the Raman strengths are rough, and in our test a gap of 1.2 eV gave ZnO the wrong strongest line. They grow fast as a gap narrows, so any error in the gap shows in them, and a laser of 2.33 eV that is near the real gap, or above it, gives other strengths, by resonance.", "An imaginary frequency means that in r²SCAN the crystal would distort along that vibration. Moving the atoms along the vibration at 187i cm⁻¹ would lower the space group to Pca2_1.", "An imaginary mode, B1u at 187i cm⁻¹, isn't Raman-active, and so isn't among the lines.", "Its harmonic spectrum, by frozen waves, has a mode of 194i cm⁻¹ at q = (1/2, 0, 0), so the crystal may distort at 0 K, and all of this is for the undistorted structure."]}, "run_times": {"this_property": ["r²SCAN DFPT Γ-point phonons, permittivity and Born charges with their ground state (32 atoms, 96 k-points, further k-points of its own for the field's response): 6.6 min on 16 vCPUs (AMD EPYC).", "r²SCAN DFPT Raman tensors and χ⁽²⁾ with their ground state (32 atoms, 60 k-points, 297-point k-mesh for the density and further k-points of its own for the field's response): 29 min on 16 vCPUs (Intel Xeon).", "Together these used 9.6 vCPU-hours."]}}